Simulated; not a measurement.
{"formula": "C12H10Cl3N2Sb", "space_group": "P-1", "property": "effective masses", "method": {"name": "r²SCAN+rVV10 without spin–orbit coupling or phonons, as the bare bands' conductivity masses, averaged over each edge's carriers at 300 K", "program": "The DFT code and BoltzTraP2 26.3.1"}, "notes": ["A carrier's mass is the harmonic mean over directions.", "The distance to the next band is the least at one k-point, among the states within 0.1 eV of the edge.", "Values are capped at 50 mₑ. A heavier mass is only rough, and the interpolation's noise can make it far too light.", "Coordinates of k are in the reciprocal axes of the conventional cell.", "The remaining notes are on the crystal's structure and ground state.", "The gap in r²SCAN+rVV10 is typically 20 to 30% too narrow, by our tests."], "caution": "Some of these results are doubtful; see the notes after them.", "structure": {"cell": {"a": 8.879, "b": 8.995, "c": 9.318, "alpha": 79.52, "beta": 68.19, "gamma": 75.48}, "sites": [["N", "2i", 0.0794, 0.1264, 0.2121], ["N", "2i", 0.2666, 0.2389, 0.7236], ["H", "2i", 0.0843, 0.6936, 0.8553], ["H", "2i", 0.074, 0.506, 0.1293], ["H", "2i", 0.1635, 0.4065, 0.5852], ["H", "2i", 0.2548, 0.9595, 0.2775], ["H", "2i", 0.3139, 0.6025, 0.5921], ["H", "2i", 0.3081, 0.5733, 0.1482], ["H", "2i", 0.3802, 0.085, 0.864], ["H", "2i", 0.4248, 0.1412, 0.2705], ["H", "2i", 0.455, 0.737, 0.1216], ["H", "2i", 0.4922, 0.6796, 0.685], ["C", "2i", 0.0294, 0.2763, 0.1711], ["C", "2i", 0.1178, 0.3857, 0.1628], ["C", "2i", 0.2202, 0.0814, 0.2444], ["C", "2i", 0.249, 0.3803, 0.6487], ["C", "2i", 0.2625, 0.3418, 0.201], ["C", "2i", 0.3138, 0.1843, 0.2408], ["C", "2i", 0.3335, 0.4884, 0.6528], ["C", "2i", 0.3495, 0.4591, 0.1993], ["C", "2i", 0.3719, 0.2004, 0.8034], ["C", "2i", 0.4434, 0.4504, 0.7358], ["C", "2i", 0.4627, 0.3007, 0.8114], ["C", "2i", 0.47, 0.434, 0.2608], ["Sb", "2i", 0.0799, 0.0542, 0.7772], ["Cl", "2i", 0.0406, 0.773, 0.4033], ["Cl", "2i", 0.2371, 0.8237, 0.9796], ["Cl", "2i", 0.3023, 0.9173, 0.5708]], "relaxed_in": "r²SCAN+rVV10", "starting_structure": "a measured one from the Crystallography Open Database"}, "values": {"electron_mass_mₑ": 3.8, "electron_masses_by_direction_mₑ": {"at 10° from a": 1.9, "at 11° from the normal to the ac plane": 4.1, "normal to the ab plane": "over 50"}, "electron_density_of_states_mass_mₑ": 4.2, "effective_density_of_conduction_states_at_300_K_per_cm3": 2.1e+20, "conduction_bottom_at": "zone-boundary point k = (0, 0, 0.5)", "distance_to_the_next_conduction_band_eV": 0.19, "hole_mass_mₑ": 8.0, "hole_masses_by_direction_mₑ": {"at 4° from a": 3.4, "at 16° from [01−1]": 18, "at 17° from [1−1−1]": 35}, "hole_density_of_states_mass_mₑ": 8.6, "effective_density_of_valence_states_at_300_K_per_cm3": 6.3e+20, "valence_top_at": "zone-boundary point k = (0.5, 0.5, 0)", "distance_to_the_next_valence_band_eV": 0.18}, "ground_state": {"method": "r²SCAN+rVV10", "program": "dft", "energy_above_hull_meV_per_atom": 225, "magnetic_order": "none"}, "notes_on_the_results": {"notes": ["Electrons, whose edge lies at the zone-boundary point k = (0, 0, 0.5): 1.92 mₑ at 10° from a, 4.10 at 11° from the normal to the ac plane and 51 normal to the ab plane, with a harmonic mean of 3.82. Their density-of-states mass, with all bands and valleys, is 4.18 mₑ. At the edge's own wavevector, the next band lies 0.22 eV higher. Among the states within 0.1 eV of the edge, that vertical distance falls to about 0.19 eV.", "HSE06 puts the valence top at zone-boundary point k = (0.5, 0, 0.5), so the holes' masses may differ from these."], "on_the_method": {"known_error": "We have no test on bands as narrow as its electrons' and holes', whose masses depend strongly on the functional, and whose real carriers often hop as small polarons."}}, "run_times": {"this_property": ["r²SCAN+rVV10 single point with band energies, 4 runs (56 atoms, 18 k-points): from 26 s (bands at 42 k-points) to 71 s (bands at 320 k-points) on 16 vCPUs (AMD EPYC), summing to 3.5 min.", "BoltzTraP2, band interpolation and Boltzmann transport (56 atoms, 4 bands, 296 irreducible k-points): 3 s on 4 vCPUs (AMD EPYC).", "Together these used 56 vCPU-minutes."]}}